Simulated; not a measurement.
{"formula": "Mg14FeVO16", "space_group": "Pmmm", "property": "altermagnetism and spin splitting", "method": {"name": "r²SCAN+U (U = 2.5 eV on Fe and 1 eV on V)", "program": "dft", "known_error": "Its classing of a given order agreed with a second analysis for all 137 antiferromagnets in our tests, so it is as sure as the calculated order and structure."}, "notes": ["In the calculated order, spins are opposed in all of the Fe–V pairs at 4.21 Å and in all of the Fe–Fe pairs at 4.23 Å. The real crystal's pattern can be another.", "The remaining notes are on the crystal's structure and ground state.", "In our tests on oxides, the gap in r²SCAN with a U missed measured ones by 0.5 eV on average, and was about as often too wide as too narrow.", "r²SCAN+U can choose the wrong magnetic order, or give one to a crystal that really has none."], "caution": "The crystal's structure or ground state is in some doubt; see the notes after the results.", "values": {"is_altermagnet": false, "largest_spin_moment_within_a_sphere_μB": 3.4}, "structure": {"cell": {"a": 4.234, "b": 8.413, "c": 8.465}, "sites": [["Mg", "1a", 0, 0, 0], ["Mg", "1e", 0, 0.5, 0], ["Mg", "2o", 0.5, 0.2495, 0], ["Mg", "2p", 0.5, 0.249, 0.5], ["Mg", "2s", 0.5, 0, 0.2504], ["Mg", "2t", 0.5, 0.5, 0.249], ["Mg", "4u", 0, 0.2491, 0.248], ["Fe", "1c", 0, 0, 0.5], ["V", "1g", 0, 0.5, 0.5], ["O", "1b", 0.5, 0, 0], ["O", "1d", 0.5, 0, 0.5], ["O", "1f", 0.5, 0.5, 0], ["O", "1h", 0.5, 0.5, 0.5], ["O", "2m", 0, 0.251, 0], ["O", "2n", 0, 0.2468, 0.5], ["O", "2q", 0, 0, 0.242], ["O", "2r", 0, 0.5, 0.2457], ["O", "4v", 0.5, 0.2504, 0.251]], "relaxed_in": "r²SCAN+U (U = 2.5 eV on Fe and 1 eV on V)", "starting_structure": "a calculated one from the Materials Project"}, "ground_state": {"method": "r²SCAN+U", "program": "dft", "energy_above_hull_meV_per_atom": 31, "magnetic_order": "antiferromagnetic"}, "notes_on_the_results": {"notes": ["It isn't an altermagnet, since a translation takes one spin's atoms to the other's, which makes the two spins' bands the same at every k-point. None of the orders that were searched is one.", "The remaining notes are on the crystal's structure and ground state.", "The lowest calculated mixture of competing phases rests on the fitted energy of Fe, with which that metal's compounds are usually off by 0.1 eV for each of its atoms, and seldom by over 0.3. Alloys and other metal-rich compounds of Fe are left out in r²SCAN+U, and one of them might lower the mixture."]}}